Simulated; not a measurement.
{"formula": "NaV2O5", "space_group": "Pmn2_1", "property": "electric field gradients and quadrupole couplings", "method": {"name": "r²SCAN+U (U = 1 eV on V)", "program": "dft", "known_error": "In our tests on 74 crystals, none a known magnet or with a U, 83 quadrupole couplings lay typically 10% from the measured ones, but small ones can be far off, and in four salts with nearly degenerate d orbitals Fe's Mössbauer splittings were mostly 1.6 to 3 times too large."}, "notes": ["The gradients are for atoms at rest. Vzz is the tensor's principal value of largest size. A coupling is the size of eQVzz/h, for the isotope's tabulated quadrupole moment Q (Stone, IAEA, INDC(NDS)-0833, 2021). A site's number counts its element's sites in the structure's order.", "The gradients are those of the magnetic state, whose order, uneven filling of the orbitals or slight distortion can give a site a gradient or an asymmetry that the structure's symmetry forbids. Where it makes a site's atoms differ, the largest is given. An NQR line leaves out the hyperfine field of that order, which would split it.", "The remaining notes are on the crystal's structure and ground state.", "r²SCAN+U can choose the wrong magnetic order, or give one to a crystal that really has none.", "A U can give moments to a compound with one d electron that really has none, as it does the metal SrVO₃, and VO₂, whose ions really pair."], "caution": "The crystal's structure or ground state is in some doubt; see the notes after the results.", "values": {"sites": {"Na": {"Vzz_1e21_V_per_m2": -0.67, "asymmetry": 0.58, "Vzz_axis": "along a", "isotope": "23Na", "quadrupole_coupling_size_MHz": 1.69, "highest_NQR_line_MHz": 0.889}, "V1": {"Vzz_1e21_V_per_m2": 6.78, "asymmetry": 0.05, "isotope": "51V", "quadrupole_coupling_size_MHz": 8.52, "highest_NQR_line_MHz": 1.83}, "V2": {"Vzz_1e21_V_per_m2": -4.24, "asymmetry": 0.59, "isotope": "51V", "quadrupole_coupling_size_MHz": 5.33, "highest_NQR_line_MHz": 1.1}, "O1": {"Vzz_1e21_V_per_m2": 0.32, "asymmetry": 0.75, "isotope": "17O", "quadrupole_coupling_size_MHz": 0.195, "highest_NQR_line_MHz": 0.054}, "O2": {"Vzz_1e21_V_per_m2": -1.52, "asymmetry": 0.49, "isotope": "17O", "quadrupole_coupling_size_MHz": 0.939, "highest_NQR_line_MHz": 0.27}, "O3": {"Vzz_1e21_V_per_m2": -3.17, "asymmetry": 0.74, "isotope": "17O", "quadrupole_coupling_size_MHz": 1.96, "highest_NQR_line_MHz": 0.542}, "O4": {"Vzz_1e21_V_per_m2": 4.12, "asymmetry": 0.75, "isotope": "17O", "quadrupole_coupling_size_MHz": 2.55, "highest_NQR_line_MHz": 0.704}, "O5": {"Vzz_1e21_V_per_m2": -4.16, "asymmetry": 0.22, "isotope": "17O", "quadrupole_coupling_size_MHz": 2.57, "highest_NQR_line_MHz": 0.765}}}, "structure": {"cell": {"a": 3.592, "b": 4.828, "c": 11.264}, "sites": [["Na", "2a", 0, 0.1389, 0], ["V", "2a", 0, 0.388, 0.3529], ["V", "2a", 0, 0.3943, 0.6556], ["O", "2a", 0, 0.0567, 0.372], ["O", "2a", 0, 0.0639, 0.6392], ["O", "2a", 0, 0.4834, 0.8268], ["O", "2a", 0, 0.4901, 0.1825], ["O", "2a", 0, 0.5211, 0.5087]], "relaxed_in": "r²SCAN+U (U = 1 eV on V)", "starting_structure": "a calculated one from the Materials Project"}, "ground_state": {"method": "r²SCAN+U", "program": "dft", "energy_above_hull_meV_per_atom": 0, "magnetic_order": "antiferromagnetic"}, "notes_on_the_results": {"notes": ["The remaining notes are on the crystal's structure and ground state.", "The electrons with a U may settle in several states, and this is the lowest that a search found in this cell."]}, "run_times": {"this_property": ["r²SCAN+U single point with electric field gradients (32 atoms, 108 k-points, spin-polarised): 2.1 min on 16 vCPUs (AMD EPYC)."]}}